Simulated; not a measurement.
{"formula": "SrCaPbCl6", "space_group": "P4_2nm", "property": "relaxed structure and formation energy", "method": {"name": "r²SCAN+rVV10", "program": "dft"}, "notes": ["A learned potential took the relaxation's first steps, and DFT finished it. No distortion of lower symmetry was looked for, except any that an order of spins or orbitals brings, so the crystal may be unstable against one.", "The values with spin–orbit coupling rest on a further run, with no atom moved. All the others leave it out. In our tests on four compounds of Pb, formation energies lay 0.12 eV per atom below measured enthalpies on average without the coupling, and 0.03 below with it.", "The hull is built from a list of measured and predicted phases of these elements, in the same method. Most of those were relaxed by a learned potential and then loosely by DFT, which in a few left the potential's cell as it was.", "Without spin–orbit coupling, which lowers free atoms of Tl, Pb, Bi and Po, the cohesive energy is too high.", "A label such as Cl1 counts that element's sites, in the structure's order.", "Our list of phases has no other structure of this formula, so none was compared.", "Without spin–orbit coupling, the gap in r²SCAN+rVV10 of a halide of Tl or Pb is typically about 10% too narrow.", "With spin–orbit coupling a gap in r²SCAN+rVV10 is usually too narrow, so it needn't be nearer the real one than the gap without."], "structure": {"cell": {"a": 6.573, "c": 13.019}, "sites": [["Sr", "2a", 0, 0, 0], ["Ca", "2a", 0, 0, 0.3337], ["Pb", "2a", 0, 0, 0.6672], ["Cl", "4c", 0.1917, 0.1917, 0.1744], ["Cl", "4c", 0.1922, 0.1922, 0.4924], ["Cl", "4c", 0.2054, 0.2054, 0.8339]], "relaxed_in": "r²SCAN+rVV10", "before_relaxation": {"source": "a calculated one from the Alexandria database", "space_group": "P4_2nm", "cell": {"a": 6.672, "c": 13.172}, "sites": [["Sr", "2a", 0, 0, 0], ["Ca", "2a", 0, 0, 0.3342], ["Pb", "2a", 0, 0, 0.6677], ["Cl", "4c", 0.1908, 0.1908, 0.1744], ["Cl", "4c", 0.1915, 0.1915, 0.4929], ["Cl", "4c", 0.2048, 0.2048, 0.8343]]}}, "values": {"formation_energy_eV_per_atom": -2.341, "energy_above_hull_meV_per_atom": 61, "cohesive_energy_eV_per_atom": 4.02, "band_gap_eV": 4.95, "gap_is_direct": true, "least_direct_gap_eV": 4.95, "density_g_per_cm3": 3.23, "volume_Å3_per_atom": 31.25, "magnetic_order": "none", "formation_energy_with_spin_orbit_eV_per_atom": -2.305, "band_gap_with_spin_orbit_eV": 4.02, "least_direct_gap_with_spin_orbit_eV": 4.02, "dimensions_of_bonding": 3, "is_polar": true, "nearest_neighbours_Å": {"Ca–Cl": 2.73, "Sr–Cl": 2.86, "Pb–Cl": 2.87}, "neighbours": {"Sr": "6 Cl (2 at 2.86, 2 at 2.88 and 2 at 2.89 Å) [SrCl₆ octahedron, angles 76 to 100°]", "Ca": "6 Cl (4 at 2.73 and 2 at 2.74 Å) [CaCl₆ octahedron, angles 81 to 98°]", "Pb": "6 Cl (2 at 2.87 and 4 at 2.89 Å) [PbCl₆ octahedron, angles 76 to 101°]", "Cl1": "1 Ca at 2.73 Å, 1 Pb at 2.87 Å and 1 Sr at 2.89 Å", "Cl2": "1 Ca at 2.73 Å, 1 Sr at 2.86 Å and 1 Pb at 2.89 Å", "Cl3": "1 Ca at 2.74 Å, 1 Sr at 2.88 Å and 1 Pb at 2.89 Å"}, "lowest_mixture_of_other_formulas": [{"formula": "PbCl2", "space_group": "Pnma", "share_of_atoms": 0.333, "formation_energy_eV_per_atom": -1.464, "structure_is_from": "the Materials Project"}, {"formula": "CaCl2", "space_group": "Pbca", "share_of_atoms": 0.333, "formation_energy_eV_per_atom": -2.808, "structure_is_by_analogy": true}, {"formula": "SrCl2", "space_group": "Pnma", "share_of_atoms": 0.333, "formation_energy_eV_per_atom": -2.932, "structure_is_by_analogy": true}], "energy_above_that_mixture_meV_per_atom": 61}, "notes_on_the_results": {"notes": ["Through its 6 Cl, Sr shares edges with 1 Ca and 1 Pb, and corners with 4 Ca and 4 Pb. Through its 6 Cl, Ca shares edges with 1 Sr and 1 Pb, and corners with 4 Sr and 4 Pb. Through its 6 Cl, Pb shares edges with 1 Sr and 1 Ca, and corners with 4 Sr and 4 Ca.", "The formation energy is relative to fcc Sr (ferromagnetic in r²SCAN+rVV10, unlike the real metal; the moments lower that metal by about 8 meV per Sr atom), fcc Ca, fcc Pb and Cl₂ molecules.", "The CaCl₂ in the mixture lies 10 meV per atom below a measured form, which is in space group Pnnm (COD 1011280).", "The SrCl₂ in the mixture lies 9 meV per atom below a measured form, which is in space group Fm-3m (COD 1541509).", "No moments survive from a start with parallel spins.", "The band gap is direct, at R."], "on_the_method": {"known_error": "On compounds with a large volume per atom in our tests, it missed measured formation enthalpies by 0.06 eV per atom and volumes by 1.7% on average. Its competing phases and elements may have used any of our builds. Put on one zero, their energies agreed within 0.13 meV per atom in nine of ten, but about one magnetic run in fifty ended in another state."}}, "run_times": {"relaxation_and_ground_state": ["The learned potential PET-MAD, first guess at the structure, which DFT may not use (18 atoms): 12 s on 4 vCPUs (AMD EPYC).", "r²SCAN+rVV10 single point, 3 runs (18 atoms): from 19 s (18 k-points) to 38 s (16 k-points, spin-polarised) on 4 vCPUs (Intel Xeon), summing to 85 s.", "r²SCAN+rVV10 relaxation (18 atoms, 16 k-points, 4 steps): 11 s on 16 vCPUs (Intel Xeon).", "r²SCAN+rVV10 single point with band energies (18 atoms, 16 k-points, bands at 30 k-points): 17 s on 16 vCPUs (Intel Xeon).", "r²SCAN+rVV10 single point with band energies, 2 runs (18 atoms, 16 k-points): 23 s (bands at 12 k-points) and 28 s (bands at 7 k-points) on 4 vCPUs (Intel Xeon).", "r²SCAN+rVV10+SOC single point with band energies, 2 runs (18 atoms, 18 k-points): 10 s (with a search for the band edges over many further k-points) and 31 s (bands at 11 k-points) on 16 vCPUs.", "Together these used 28 vCPU-minutes."]}}